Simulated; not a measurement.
{"formula": "CaPd8Ga4", "space_group": "I4/mmm", "property": "relaxed structure and formation energy", "method": {"name": "r²SCAN", "program": "dft", "known_error": "On alloys and other crystals with few anions or none in our tests, it missed measured formation enthalpies by 0.05 eV per atom and volumes by 1.5% on average. Its competing phases and elements may have used any of our builds. Put on one zero, their energies agreed within 0.13 meV per atom in nine of ten, but about one magnetic run in fifty ended in another state."}, "notes": ["A learned potential took the relaxation's first steps, and DFT finished it. No distortion of lower symmetry was looked for, except any that an order of spins or orbitals brings, so the crystal may be unstable against one.", "The hull is built from a list of measured and predicted phases of these elements, in the same method. Most of those were relaxed by a learned potential and then loosely by DFT, which in a few left the potential's cell as it was.", "In our tests the cohesive energies of 22 transition metals missed by 0.4 eV per atom on average, and a compound carries its elements' errors in proportion.", "The states at the Fermi level are averaged over about 0.1 eV.", "A label such as Pd1 counts that element's sites, in the structure's order.", "The formation energy is relative to fcc Ca, fcc Pd (ferromagnetic in r²SCAN, unlike the real metal; the moments lower that metal by about 10 meV per Pd atom) and α-Ga.", "Our list of phases has no other structure of this formula, so none was compared."], "structure": {"cell": {"a": 8.783, "c": 5.316}, "sites": [["Ca", "2a", 0, 0, 0], ["Pd", "8i", 0.3395, 0, 0], ["Pd", "8j", 0.2772, 0.5, 0], ["Ga", "8f", 0.25, 0.25, 0.25]], "relaxed_in": "r²SCAN", "before_relaxation": {"source": "a calculated one from the Alexandria database", "space_group": "I4/mmm", "cell": {"a": 8.873, "c": 5.365}, "sites": [["Ca", "2a", 0, 0, 0], ["Pd", "8i", 0.3392, 0, 0], ["Pd", "8j", 0.2775, 0.5, 0], ["Ga", "8f", 0.25, 0.25, 0.25]]}}, "values": {"formation_energy_eV_per_atom": -0.642, "energy_above_hull_meV_per_atom": 64, "cohesive_energy_eV_per_atom": 4.2, "band_gap_eV": 0.0, "states_at_fermi_level_per_eV_per_atom": 0.31, "unenhanced_sommerfeld_coefficient_mJ_per_K2_per_mol_of_atoms": 0.73, "density_g_per_cm3": 9.48, "volume_Å3_per_atom": 15.77, "magnetic_order": "none", "dimensions_of_bonding": 3, "is_polar": false, "nearest_neighbours_Å": {"Pd–Ga": 2.58, "Ca–Pd": 2.98}, "neighbours": {"Ca": "12 Pd (4 at 2.98 and 8 at 3.30 Å) and 8 Ga at 3.38 Å", "Pd1": "4 Ga at 2.68 Å, 9 Pd (5 at 2.81 to 2.85 and 4 at 3.32 Å) and 1 Ca at 2.98 Å", "Pd2": "4 Ga at 2.58 Å, 6 Pd (2 at 2.77, 2 at 2.81 and 2 at 2.85 Å) and 2 Ca at 3.30 Å [distorted icosahedron]", "Ga": "8 Pd (4 at 2.58 and 4 at 2.68 Å), 2 Ga at 2.66 Å and 2 Ca at 3.38 Å [icosahedron]"}, "lowest_mixture_of_other_formulas": [{"formula": "Pd2Ga", "space_group": "Pnma", "share_of_atoms": 0.508, "formation_energy_eV_per_atom": -0.645, "structure_is_from": "the Materials Project"}, {"formula": "CaPd3Ga2", "space_group": "Imma", "share_of_atoms": 0.277, "formation_energy_eV_per_atom": -0.818, "structure_is_from": "our own calculations"}, {"formula": "Ca2Pd9Ga3", "space_group": "C2/c", "share_of_atoms": 0.215, "formation_energy_eV_per_atom": -0.705, "structure_is_by_analogy": true}], "energy_above_that_mixture_meV_per_atom": 64}, "notes_on_the_results": {"notes": ["No lower state came from starting with parallel spins."]}, "run_times": {"relaxation_and_ground_state": ["The learned potential PET-MAD, first guess at the structure, which DFT may not use (13 atoms): 14 s on 4 vCPUs (AMD EPYC).", "r²SCAN single point, 5 runs (13 atoms): from 16 s (45 k-points, spin-polarised) to 33 s (160 k-points, spin-polarised, light settings) on 4 vCPUs (Intel Xeon), summing to 2.1 min.", "r²SCAN relaxation, 2 runs (13 atoms): 8 s (180 k-points, 5 steps) and 12 s (500 k-points, 4 steps) on 16 vCPUs (Intel Xeon).", "r²SCAN single point with band energies (13 atoms, 256 k-points, bands at 139 k-points): 17 s on 16 vCPUs (Intel Xeon).", "Together these used 19 vCPU-minutes."]}}